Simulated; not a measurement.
{"formula": "K3Sb4O10(BO3)", "space_group": "P-1", "property": "band gap under pressure", "method": {"name": "r²SCAN, from cells of slightly less and more volume with the shape and atoms relaxed, at 0 K", "program": "dft", "known_error": "In our tests of r²SCAN on nine mostly stiff crystals without moments, the gap's dE/d ln V was on average 1.0 eV from the measured one and its dE/dP 7 meV per GPa, though a soft crystal's error per GPa can be many times that."}, "notes": ["The slopes leave out spin–orbit coupling, which can change them.", "The remaining notes are on the crystal's structure and ground state.", "The gap in r²SCAN is typically 20 to 30% too narrow, by our tests."], "caution": "Some of these results are doubtful; see the notes after them.", "values": {"gap_slope_with_pressure_meV_per_GPa": 80.1, "gap_slope_with_log_volume_eV": -6.42, "least_direct_gap_slope_with_log_volume_eV": -6.86, "hydrostatic_bulk_modulus_GPa": 80.2}, "structure": {"cell": {"a": 7.147, "b": 7.25, "c": 13.294, "alpha": 82.13, "beta": 79.99, "gamma": 62.93}, "sites": [["K", "2i", 0.1164, 0.0831, 0.0596], ["K", "2i", 0.2875, 0.2899, 0.8056], ["K", "2i", 0.3063, 0.2807, 0.5305], ["Sb", "2i", 0.1648, 0.7075, 0.2911], ["Sb", "2i", 0.1703, 0.2042, 0.2934], ["Sb", "2i", 0.3159, 0.8105, 0.7134], ["Sb", "2i", 0.4222, 0.4314, 0.1051], ["B", "2i", 0.1591, 0.7699, 0.5232], ["O", "2i", 0.0512, 0.1503, 0.4356], ["O", "2i", 0.0655, 0.4922, 0.3319], ["O", "2i", 0.0997, 0.7138, 0.7601], ["O", "2i", 0.1348, 0.1043, 0.6923], ["O", "2i", 0.1626, 0.6909, 0.14], ["O", "2i", 0.228, 0.6799, 0.4311], ["O", "2i", 0.2635, 0.2711, 0.15], ["O", "2i", 0.2712, 0.9164, 0.2534], ["O", "2i", 0.3224, 0.7493, 0.5729], ["O", "2i", 0.321, 0.8282, 0.8631], ["O", "2i", 0.4119, 0.4111, 0.9608], ["O", "2i", 0.4491, 0.1151, 0.34], ["O", "2i", 0.4651, 0.4846, 0.2492]], "relaxed_in": "r²SCAN", "starting_structure": "a measured one from the Crystallography Open Database"}, "ground_state": {"method": "r²SCAN", "program": "dft", "energy_above_hull_meV_per_atom": 0, "band_gap_eV": 2.88, "band_gap_with_spin_orbit_eV": 2.89, "magnetic_order": "none"}, "notes_on_the_results": {"notes": ["With 2% less and more volume (steps of 0.02 in ln V), and the shape and atoms relaxed, the pressure changes by +1.70 and −1.51 GPa, which is a bulk modulus of 80.2 GPa. Each 1% of volume changes a by 0.22%, b by 0.26% and c by 0.50%, and the angles too.", "The r²SCAN gap changes by +131 meV when squeezed and by −126 meV when stretched, so dE/d ln V is −6.42 eV and dE/dP is 80.1 meV per GPa.", "The least direct gap changes by +139 meV when squeezed and by −136 meV when stretched, so its dE/d ln V is −6.86 eV and its dE/dP is 85.6 meV per GPa.", "Its elastic constants didn't settle whether the structure is mechanically stable, and these results are for it with its symmetry kept."]}, "run_times": {"this_property": ["r²SCAN relaxation in a fixed cell, 11 runs (42 atoms, 80 k-points): from 48 s (3 steps) to 5.7 min (7 steps) on 16 vCPUs, summing to 29 min.", "r²SCAN single point with band energies, 3 runs (42 atoms, 18 k-points, bands at 38 k-points): 15 to 58 s each on 16 vCPUs, summing to 1.9 min.", "Together these used 8.3 vCPU-hours."]}}